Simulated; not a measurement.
{"formula": "La2RhAuCd4", "space_group": "Amm2", "property": "optical response and colour of a metal", "method": {"name": "r²SCAN", "program": "dft", "known_error": "In our tests on 21 metals, its reflectance near 633 nm missed the measured one by 4 percentage points in the median, but by 19 to 28 in copper, TiN and AuAl₂, and in an earlier test by 38 in VN."}, "notes": ["The spectrum is that of independent particles, without local fields or spin–orbit coupling. The free electrons' damping isn't calculated, but taken as 0.1 eV. The transitions between bands are smeared by 0.1 eV, and their lifetimes, which would smooth peaks and dips, are left out.", "A reflectance is a flat surface's at normal incidence, and the colour is that of its mirror reflection in daylight. They and ε are means over polarisations. The film is free-standing and has that mean ε, and the sunlight is AM1.5G. The sphere is far smaller than the wavelength, and a value for a range is a mean over photon energy. The dip is the lowest clear local minimum from 390 to 750 nm, and its place is only rough.", "r²SCAN misplaces the f levels of La, so the transitions from or to them are unreliable.", "The lowest plasmon is taken as the first energy at which ε₁ rises through zero with an ε₂ under 2, or under 5 if that zero is sharp. The strongest peak of energy loss can lie far higher. Over 8 eV ε₁ often grazes zero, so the plasmon can be many eV wide, and another zero could have counted. Its energy hasn't been tested against measurement."], "values": {"unscreened_plasma_energy_of_free_electrons_eV": 3.27, "least_unscreened_plasma_energy_over_polarisations_eV": 2.21, "polarisation_of_plasmon_and_onset": "along b", "lowest_plasmon_eV": 9.03, "interband_onset_eV": null, "reflectance_percent": {"450 nm": 56, "550 nm": 56, "633 nm": 52, "650 nm": 50}, "permittivity_at_633_nm": {"ε1": 6.7, "ε2": 21}, "dip_in_reflectance": {"wavelength_nm": 700, "reflectance_percent": 48}, "interband_ε2": {"0.5 eV": 61, "0.75 eV": 32, "1 eV": 22, "1.25 eV": 25, "1.5 eV": 20, "2 eV": 22, "3 eV": 12, "5 eV": 5.6}, "colour_CIELAB": {"L*": 79, "a*": -2, "b*": -1, "C*": 2}, "sunlight_absorbed_by_an_opaque_piece_percent": 44, "daylight_through_a_10_nm_film_percent": 20, "width_of_hyperbolic_range_eV": 0.0, "absorption_of_a_small_sphere_in_water_um2_per_um3": {"400 to 700 nm": 15, "700 to 1350 nm": 6.2}, "mean_interband_ε2_from_800_to_2500_nm": 30}, "structure": {"cell": {"a": 8.492, "b": 4.416, "c": 10.081}, "sites": [["La", "2a", 0, 0, 0], ["La", "2b", 0.5, 0, 0.1207], ["Rh", "2a", 0, 0, 0.2563], ["Au", "2b", 0.5, 0, 0.8305], ["Cd", "4c", 0.1972, 0, 0.7007], ["Cd", "4c", 0.2879, 0, 0.4072]], "relaxed_in": "r²SCAN", "starting_structure": "a calculated one from the Open Quantum Materials Database"}, "ground_state": {"method": "r²SCAN", "program": "dft", "energy_above_hull_meV_per_atom": 0, "magnetic_order": "none"}, "notes_on_the_results": {"notes": ["The free electrons' plasma energy is 3.27 eV (3.1 along a, 4.2 along b and 2.2 along c). The plasmon is given for light polarised along b, where the crystal conducts best. That polarisation's ε₁ first rises through zero at 1.18 eV, but with an ε₂ of 24 that is too damped to count as a plasmon. The lowest zero that is sharp, or has little loss, is the plasmon at 9.03 eV.", "Up to 8 eV, the mean ε₂ of the transitions between bands has a local peak of 23 at 2.1 eV. For light polarised along b, the ε₂ of the transitions between bands is already over 1 at 0.3 eV, the lowest energy that is looked at, so no onset is given. A clear window, in which it stays under 1 just above the plasmon, is looked for only where the plasmon lies under 5 eV.", "At 633 nm, by axis, ε is 5.9 + 16i along a, −0.63 + 21i along b and 15 + 26i along c. Depending on the polarisation, it reflects 46% along a, 55% along b and 53% along c, a contrast of 10 points by the unrounded values.", "The absorption of a small sphere of it in water has no strong, clear peak between 0.5 and 5 eV, but rises to 90 μm² per μm³ by 5 eV. The sphere's plasmon needs ε₁ near −3.5 and a small ε₂.", "From 1.91 eV to 2.65 eV, ε₁ is negative for one polarisation and positive for another, and that is the widest of several such stretches. But to count as hyperbolic it has to be larger in size than ε₂ in both, and no such range is 0.05 eV wide. Within that stretch it comes nearest at 2.17 eV, where ε is 3.3 + 18i along a, −3.9 + 20i along b and 4.6 + 31i along c."]}, "run_times": {"this_property": ["r²SCAN single point with independent-particle optics (8 atoms, 400 k-points, 200-point k-mesh for the optics, 153 bands, k·p interpolation between the k-points): 3.8 min on 4 vCPUs (Intel Xeon)."]}}